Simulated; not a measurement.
{"formula": "ScZn2Al", "space_group": "Cmcm", "property": "optical response and colour of a metal", "method": {"name": "r²SCAN", "program": "dft", "known_error": "In our tests on 21 metals, its reflectance near 633 nm missed the measured one by 4 percentage points in the median, but by 19 to 28 in copper, TiN and AuAl₂, and in an earlier test by 38 in VN."}, "notes": ["The spectrum is that of independent particles, without local fields or spin–orbit coupling. The free electrons' damping isn't calculated, but taken as 0.1 eV. The transitions between bands are smeared by 0.1 eV, and their lifetimes, which would smooth peaks and dips, are left out.", "A reflectance is a flat surface's at normal incidence, and the colour is that of its mirror reflection in daylight. They and ε are means over polarisations. The film is free-standing and has that mean ε, and the sunlight is AM1.5G. The sphere is far smaller than the wavelength, and a value for a range is a mean over photon energy.", "The lowest plasmon is taken as the first energy at which ε₁ rises through zero with an ε₂ under 2, or under 5 if that zero is sharp. The strongest peak of energy loss can lie far higher. Over 8 eV ε₁ often grazes zero, so the plasmon can be many eV wide, and another zero could have counted. Its energy hasn't been tested against measurement."], "structure": {"cell": {"a": 5.916, "b": 10.062, "c": 4.405}, "sites": [["Sc", "4c", 0, 0.1586, 0.25], ["Zn", "8g", 0.2352, 0.4144, 0.25], ["Al", "4c", 0, 0.6592, 0.25]], "relaxed_in": "r²SCAN", "starting_structure": "a calculated one from the Open Quantum Materials Database"}, "values": {"unscreened_plasma_energy_of_free_electrons_eV": 4.87, "least_unscreened_plasma_energy_over_polarisations_eV": 4.63, "polarisation_of_plasmon_and_onset": "none, as they are those of the mean ε", "lowest_plasmon_eV": 14.19, "interband_onset_eV": null, "reflectance_percent": {"450 nm": 58, "550 nm": 59, "633 nm": 60, "650 nm": 61}, "permittivity_at_633_nm": {"ε1": -5.3, "ε2": 20}, "interband_ε2": {"0.5 eV": 36, "0.75 eV": 39, "1 eV": 44, "1.25 eV": 35, "1.5 eV": 32, "2 eV": 19, "3 eV": 12, "5 eV": 11}, "plasmonic_quality_−ε1/ε2_at_633_nm": 0.26, "colour_CIELAB": {"L*": 81, "a*": -1, "b*": 1, "C*": 1}, "sunlight_absorbed_by_an_opaque_piece_percent": 38, "daylight_through_a_10_nm_film_percent": 22, "width_of_hyperbolic_range_eV": 0.0, "absorption_of_a_small_sphere_in_water_um2_per_um3": {"400 to 700 nm": 16, "700 to 1350 nm": 4.4}, "mean_interband_ε2_from_800_to_2500_nm": 38}, "ground_state": {"method": "r²SCAN", "program": "dft", "energy_above_hull_meV_per_atom": 46, "magnetic_order": "none"}, "notes_on_the_results": {"notes": ["The free electrons' plasma energy is 4.87 eV (4.6 along a, 5.1 along b and 4.8 along c). The mean ε₁ first rises through zero at 3.57 eV, but with an ε₂ of 11 that is too damped to count as a plasmon. The lowest zero that is sharp, or has little loss, is the plasmon at 14.19 eV.", "Up to 8 eV, the mean ε₂ of the transitions between bands has local peaks of 45 at 0.9 eV and 13 at 4.4 eV. It is already over 1 at 0.3 eV, the lowest energy that is looked at, so no onset is given. A clear window, in which it stays under 1 just above the plasmon, is looked for only where the plasmon lies under 5 eV.", "At 633 nm, by axis, ε is −9.1 + 21i along a, −12 + 21i along b and 5.8 + 19i along c. Depending on the polarisation, it reflects 64% along a, 68% along b and 49% along c, a contrast of 19 points.", "The absorption of a small sphere of it in water has no strong, clear peak between 0.5 and 5 eV, but rises to 50 μm² per μm³ by 5 eV. The sphere's plasmon needs ε₁ near −3.5 and a small ε₂.", "From 3.34 eV to 4.35 eV, ε₁ is negative for one polarisation and positive for another, and that is the widest of several such stretches. But to count as hyperbolic it has to be larger in size than ε₂ in both, and no such range is 0.05 eV wide. Within that stretch it comes nearest at 3.53 eV, where ε is −0.08 + 9.9i along a, 1.9 + 9.2i along b and −2.6 + 13i along c."]}, "run_times": {"this_property": ["r²SCAN single point with independent-particle optics (8 atoms, 420 k-points, 210-point k-mesh for the optics, 90 bands, k·p interpolation between the k-points): 43 s on 4 vCPUs (AMD EPYC)."]}}